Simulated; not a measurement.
{"formula": "Bi6HfO8(PO4)2", "space_group": "C2", "property": "piezoelectric response", "method": {"name": "r²SCAN, from the Berry phases and stresses of strained cells, the Born charges and the vibrations at Γ, at 0 K", "program": "dft", "known_error": "In our tests of r²SCAN on three crystals like wurtzite, d₃₃ was 2 to 20% from the measured one, and a soft crystal's coefficients, or those whose electrons' and atoms' parts largely cancel, can be much further off."}, "notes": ["The coefficients are the independent ones of one domain, in Voigt's notation, with x along a and y in the plane of a and b. e is for a held strain, and d for a free crystal. Both change sign in the inverted crystal.", "The values leave out spin–orbit coupling.", "The remaining notes are on the crystal's structure and ground state.", "With spin–orbit coupling a gap in r²SCAN is usually too narrow, so it needn't be nearer the real one than the gap without."], "caution": "Some of these results are doubtful; see the notes after them.", "values": {"largest_longitudinal_e_C_per_m2": 1.95, "largest_longitudinal_d_pC_per_N": null, "largest_shear_d_pC_per_N": null, "size_of_hydrostatic_d_pC_per_N": 19.1, "largest_longitudinal_g_mV_m_per_N": null, "largest_thickness_coupling_k2_percent": 8.1, "largest_shear_thickness_coupling_k2_percent": 10.6, "largest_clamped_film_e31f_C_per_m2": 1.07, "largest_harvesting_figure_GPa": 3.0, "e_C_per_m2": {"e14": 0.19, "e16": 0.14, "e21": 1.09, "e22": 1.93, "e23": 0.82, "e25": -0.45, "e34": 1.01, "e36": -0.54}, "d_pC_per_N": null, "elastic_constants_GPa": {"C11": 86.6, "C12": 24.8, "C13": 45.6, "C22": 159, "C23": 30.1, "C33": 129, "C44": 33.8, "C55": 35.5, "C66": 7.8, "C15": -13.1, "C25": -7.8, "C35": -13.8, "C46": 1.8}}, "structure": {"cell": {"a": 15.581, "b": 5.458, "c": 11.429, "beta": 132.78}, "sites": [["Bi", "4c", 0.0089, 0, 0.3503], ["Bi", "4c", 0.1654, 0.4974, 0.6786], ["Bi", "4c", 0.1799, 0.5556, 0.0174], ["Hf", "2a", 0, 0.9827, 0], ["P", "4c", 0.1326, 0.4794, 0.2774], ["O", "2b", 0, 0.2493, 0.5], ["O", "2b", 0, 0.7638, 0.5], ["O", "4c", 0.0507, 0.6972, 0.166], ["O", "4c", 0.0683, 0.2427, 0.172], ["O", "4c", 0.1383, 0.4644, 0.4144], ["O", "4c", 0.1465, 0.7367, 0.8189], ["O", "4c", 0.1474, 0.2304, 0.8142], ["O", "4c", 0.1529, 0.9294, 0.058], ["O", "4c", 0.2486, 0.5017, 0.318]], "relaxed_in": "r²SCAN", "starting_structure": "a guess, made by putting other elements into another crystal's structure, and relaxing or resizing it with learned potentials"}, "ground_state": {"method": "r²SCAN", "program": "dft", "energy_above_hull_meV_per_atom": 0, "magnetic_order": "none"}, "notes_on_the_results": {"notes": ["Strain coefficients, for a free crystal, as calculated but too unsure to count: d₁₄ = 4.8, d₁₆ = 17.4, d₂₁ = 8.5, d₂₂ = 10.4, d₂₃ = 0.2, d₂₅ = −7.0, d₃₄ = 34.0 and d₃₆ = −77.4 pC/N.", "The longitudinal e is largest in size along (x, y, z) = (−0.16, 0.92, 0.36), at +1.95 C/m². Of that, −0.10 comes from the electrons with the atoms held, and +2.05 from the atoms' shifts.", "A plate's most nearly longitudinal thickness vibration has a coupling k² of up to 8.1%, with the plate's normal along (x, y, z) = (−0.50, 0.75, 0.44). Along it, the static permittivity with the cell held is 33.2, and the stiffness against stretching is 111 GPa. A shear thickness vibration's k² is up to 10.6%, with the normal along (x, y, z) = (−0.71, 0.00, 0.70). Its motion is along (x, y, z) = (0.00, 1.00, 0.00), with an e of 0.75 C/m² in size and a stiffness at zero field of 18.9 GPa. The static permittivity along that normal is 28.2.", "In a film that its substrate holds in the plane, the transverse coefficient e₃₁,f, which is the charge on its faces for a stretch in the plane, is up to 1.07 C/m² in size, with the film's normal along (x, y, z) = (−0.22, 0.42, 0.88). With that normal, e₃₁,f is −1.07 C/m² for a stretch along (x, y, z) = (0.45, 0.84, −0.29), against +0.23 for one across that. Of the −1.07, +0.03 comes from the electrons with the atoms held, and −1.10 from the atoms' shifts, to which the vibration at 49 cm⁻¹ (51% Bi and 39% O, by kinetic energy) gives −0.73. The harvesting figure e₃₁,f²/ε is up to 3.0 GPa, with the normal along (x, y, z) = (−0.51, 0.37, 0.78), where e₃₁,f is 1.01 C/m² in size and the film's relative permittivity is 37.8.", "The strain coefficients d are too unsure to count one by one, since together they would change by more than a quarter with C₁₁, C₂₂, … C₆₆ each 1 GPa stiffer and the vibrations stiffer by their likely error. Most of that change comes from the vibrations, the lowest of which is at 39 cm⁻¹. So stiffened, the largest longitudinal d would be 20.4 pC/N, a plate's largest voltage coefficient g would be 70.7 mV m/N and the largest shear coefficient would be 45.2 pC/N. The hydrostatic coefficient, which is the polarisation that an equal pressure on all sides gives, is less sensitive, and is 19.1 pC/N in size. For a field along the polar axis, in whichever sense gives the larger result, the least of the three principal strain coefficients is −1.1 pC/N.", "Those oversensitive figures came out as follows: the largest longitudinal d 29.2 pC/N, a plate's largest g 96.3 mV m/N and the largest shear coefficient 78.3 pC/N.", "The remaining notes are on the crystal's structure and ground state.", "Without spin–orbit coupling, a wide gap in r²SCAN of an oxide of Bi is typically within about 10% of the measured edge of absorption."]}, "run_times": {"this_property": ["r²SCAN DFPT Γ-point phonons, permittivity and Born charges with their ground state (25 atoms, 24 k-points, further k-points of its own for the field's response): 1.8 min on 16 vCPUs (AMD EPYC).", "r²SCAN DFPT Γ-point phonons with their ground state (25 atoms, 120 k-points): 4.3 min on 16 vCPUs (AMD EPYC).", "r²SCAN single point with Berry-phase polarisation, 9 runs (25 atoms, 5×5×5 k-mesh): 22 to 39 s each on 16 vCPUs (Intel Xeon), summing to 5.0 min.", "Together these used 3.0 vCPU-hours."]}}